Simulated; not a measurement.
{"formula": "Sc5SiTe5", "space_group": "C2/m", "property": "Bader charges", "method": {"name": "r²SCAN+rVV10, with Bader's analysis of the density", "program": "our DFT code", "known_error": "In our tests on over 100 crystals, our DFT code's and VASP's mean charges of an element differed by 0.01 e in the median, and by about 0.3 e at most, in perchlorates, where our DFT code's match a calculation with all the electrons."}, "notes": ["Sites are numbered by element in the order of the structure's list, and are given only where an element's atoms differ by 0.05 e or more.", "A Bader charge is not an oxidation state: in a salt it's usually smaller, and in an alloy it also counts how the atoms share the space.", "Our own script averages the atoms' charges, and gives any maximum of the density on a bond between two like atoms of a non-metal or metalloid to those atoms.", "Electrons between the atoms, as in an electride, count as an atom's unless the density has a maximum there.", "The values leave out spin–orbit coupling."], "values": {"mean_charges_e": {"Sc": 1.62, "Si": -1.95, "Te": -1.23}, "charges_of_unlike_sites_e": {"Te1": -1.17, "Te2": -1.26, "Te3": -1.23}, "mean_basin_volumes_Å3": {"Sc": 11.9, "Si": 33.1, "Te": 39.0}}, "structure": {"cell": {"a": 12.921, "b": 5.779, "c": 8.133, "beta": 108.69}, "sites": [["Sc", "2a", 0, 0, 0], ["Sc", "4i", 0.3447, 0, 0.1579], ["Sc", "4i", 0.3459, 0, 0.686], ["Si", "2b", 0, 0.5, 0], ["Te", "2d", 0, 0.5, 0.5], ["Te", "4i", 0.1648, 0, 0.8267], ["Te", "4i", 0.1723, 0, 0.3351]], "relaxed_in": "r²SCAN+rVV10", "starting_structure": "a calculated one from the Alexandria database"}, "ground_state": {"method": "r²SCAN+rVV10", "program": "our DFT code", "energy_above_hull_meV_per_atom": 33, "magnetic_order": "none"}, "run_times": {"this_property": ["Our DFT code, r²SCAN+rVV10 single point with Bader charges (11 atoms, 288 k-points): 16 s on 16 vCPUs (AMD EPYC)."]}}